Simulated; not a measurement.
{"material": "amorphous SiO₂/largely crystalline HfO₂ with an oxide layer of 50% Al and 50% Dy, at 3.6×10¹⁴ cations/cm²", "family": "thinner and thicker dipole layers between amorphous silica and largely crystalline hafnia", "design": {"dopant": "Al", "codopant": "Dy", "share": 50, "cations": 4}, "added_cations_1e14_per_cm2": {"Al": 1.81, "Dy": 1.81}, "method": "Learned potentials made this structure. NEP89 quenched the two films, and PET-MAD relaxed them, and then, with every mass set to 25 u, melted the middle of the stack at 5000 K, held it at 3200 K for 4.5 ps, cooled it to 1400 K in 9 ps and then to 100 K, and relaxed it. r²SCAN in our DFT code at 500 eV (PAW, Γ point, dipole correction) then relaxed it for up to 12 steps, towards 0.12 eV/Å. Atoms tagged 0 stayed where the potentials put them, and those tagged 2 moved as one body. The undoped stacks' and crystalline oxides' values were calculated beforehand in our DFT code, with the same PAW files. A threshold shift is the vacuum step of a blank, which is the same stack with a layer of HfO₂, less this stack's. The learned potential is poor for open 4f shells, so it melted Y in place of Dy, and only the DFT relaxation tells the two apart. There Dy is trivalent, with its 4f electrons held in the core, so their levels are left out of the gap. The blank's layer has as many cations as this one. What HSE06 adds to the blank is taken from a blank with eight. No cell was tested for whether bonds still join the silica to the hafnia.", "check_against_measurements": "At this dose the method failed its check. With La, Al and Y, mean shifts from the blank were 0.165 V off, where predicting no shift gives 0.166, though the three came out in the measured order. From the stack with no layer, which wasn't the check's zero, they were 0.05 V off. The measured values were interpolated or scaled from other doses, and the other elements and quantities are unchecked at this one. Measured with Al alone, in other stacks: +40 mV for each 10¹⁴/cm² (Suarez-Segovia et al., IEEE Electron Device Letters), and +0.12 V for 0.56 nm of its oxide (Zheng et al., IEEE Transactions on Electron Devices, 2022). Measured with Dy alone, in other stacks: about −0.25 V from a 1 nm cap, of which an unknown share reached the interface (Van Elshocht et al., Journal of Vacuum Science and Technology B 27, 209, 2009).", "limits": "There is no silicon channel, gate metal or fixed charge, and the layer was put at the interface by hand. The potentials have no explicit long-range electrostatics. PET-MAD's energies favour large dipoles more than r²SCAN's do, so it probably exaggerates differences between layers. The slab's free faces can set its gap. The melt's height is fixed by an assumed volume for each oxide, which the added thickness mostly repeats.", "note": "This is one small glass. Its step scatters from glass to glass by 0.6 to 1.2 V, depending on the layer, so only the mean of many is a prediction. A state's shares are as our DFT code divides it among the atoms, and another division would give other shares.", "caution": "Some of these results are doubtful; see the notes after them.", "zero_of_the_shifts": "The blank only adds HfO₂ to HfO₂, which should shift nothing, yet its vacuum step lies 0.21 ± 0.05 V from that of the stack with no layer, for an unknown cause. So the zero of these shifts is unsure by about that much, and those from the blank were mostly more negative than the measured ones. This layer's mean shift is negative from the blank and positive from the stack with no layer, so the calculation doesn't show which way it moves a threshold.", "threshold_shift_of_all_cells_V": {"mean": -0.112, "standard_error": 0.088, "cells": 124, "mean_from_the_stack_with_no_layer": 0.103}, "r2SCAN": {"vacuum_step_hafnia_less_silica_eV": -1.522, "slab_gap_eV": 3.845, "highest_filled_state_shares": {"Si": 0.02, "O": 0.94, "Hf": 0.01, "Dy": 0.02, "Al": 0.0}, "lowest_empty_state_shares": {"Si": 0.0, "O": 0.4, "Hf": 0.6, "Dy": 0.0, "Al": 0.0}, "threshold_shift_V": 0.29, "largest_force_left_eV_per_angstrom": 1.321, "dopants": {"Al": {"effective_coordination_number": 4.71, "oxygen_bond_angstrom": 1.863, "share_of_its_oxygens_on_Si": 0.7, "share_of_its_oxygens_on_Hf": 0.4}, "Dy": {"effective_coordination_number": 4.43, "oxygen_bond_angstrom": 2.21, "share_of_its_oxygens_on_Si": 0.7, "share_of_its_oxygens_on_Hf": 0.4}}, "Si_O_Si_bridges": 41, "oxygens_on_one_Si": 15, "O_O_bonds": 0}, "structure_from_the_learned_potentials": {"cell_angstrom": [10.5, 10.5, 28.0], "elements": "Si Si O O Si O Si O Si Si O O O O O O Si O O Si O O Si O O O O O Si O O O O Si O O Si Si O O Si O Si Si O O Si Si O O O O O O Si O O O O O O O Si O O Si O Si Si O O Si O O O Hf Hf O Hf Hf O Hf Hf O O O O O O Hf O O O O O O O O O Hf Hf O O O Hf Hf O O O Hf O O O O Hf O Hf O O Hf Hf O Hf Hf Hf Hf O O O O O Hf O Hf O O O O O Hf O O O Hf O O Dy Dy O Al Al O O O", "tags": "1010111100011110001000011011000000011001111000111010100111000110000100011122122211121221221112212221211211121222212111221211212111222211212111221111111111", "positions_angstrom": [[0.31, 1.847, 12.59], [3.743, 7.962, 6.384], [8.722, 9.878, 13.291], [6.683, 7.696, 8.279], [10.158, 6.759, 13.934], [0.862, 10.255, 9.334], [7.71, 8.642, 13.971], [2.701, 5.615, 9.434], [7.82, 4.75, 7.437], [2.595, 2.684, 7.713], [5.491, 1.182, 6.55], [3.148, 2.342, 18.18], [4.236, 7.981, 11.925], [4.544, 0.264, 13.526], [5.996, 9.54, 10.495], [7.615, 5.301, 8.955], [2.109, 6.927, 8.693], [10.08, 1.79, 8.55], [6.251, 6.87, 10.669], [6.416, 6.373, 9.163], [4.412, 10.348, 8.512], [3.906, 3.559, 8.033], [4.159, 0.345, 6.976], [0.592, 0.2, 12.809], [6.769, 8.238, 12.746], [9.396, 4.462, 7.274], [4.306, 2.77, 12.933], [4.524, 1.093, 10.94], [6.806, 7.455, 6.667], [1.114, 6.364, 7.561], [6.284, 1.548, 9.047], [2.072, 2.208, 9.15], [2.573, 7.153, 5.532], [4.028, 4.717, 9.154], [5.128, 5.672, 8.501], [9.578, 5.457, 13.241], [0.033, 8.856, 9.519], [6.64, 1.864, 7.481], [7.368, 5.939, 6.412], [1.362, 2.848, 13.201], [2.015, 9.193, 18.014], [9.294, 2.152, 13.145], [10.148, 9.444, 12.46], [9.496, 8.738, 6.739], [3.752, 9.564, 6.084], [1.523, 3.654, 7.04], [5.048, 1.332, 12.462], [0.747, 1.374, 9.554], [4.492, 4.259, 10.669], [0.493, 5.216, 5.344], [8.428, 2.73, 18.276], [6.892, 3.44, 7.204], [10.492, 1.117, 16.732], [9.544, 8.254, 8.3], [1.056, 6.641, 5.969], [1.22, 7.76, 9.764], [9.726, 9.126, 10.921], [0.277, 1.891, 10.981], [3.296, 7.754, 7.948], [2.926, 1.389, 6.823], [8.011, 1.134, 7.084], [0.326, 8.039, 12.985], [4.69, 4.315, 12.302], [10.473, 7.84, 5.787], [5.292, 7.533, 6.051], [9.605, 1.288, 7.056], [10.063, 10.273, 6.674], [5.352, 0.356, 9.75], [0.107, 3.94, 6.336], [7.954, 8.522, 6.197], [10.096, 2.412, 5.947], [5.744, 8.212, 11.458], [3.258, 9.25, 19.09], [7.905, 7.545, 17.071], [1.87, 4.036, 20.839], [8.589, 0.535, 22.221], [7.044, 2.6, 16.826], [4.588, 7.541, 20.646], [3.342, 0.537, 22.23], [6.003, 2.287, 21.12], [6.171, 4.63, 12.802], [1.512, 5.834, 16.727], [3.674, 10.431, 15.243], [9.84, 4.039, 20.635], [0.438, 2.325, 18.998], [9.839, 0.538, 20.639], [4.638, 2.291, 22.597], [5.763, 9.415, 18.968], [4.588, 0.541, 20.643], [0.756, 5.787, 21.121], [2.713, 1.732, 15.162], [8.797, 7.546, 14.454], [5.084, 0.129, 16.724], [9.837, 7.538, 20.636], [1.869, 7.539, 20.84], [5.565, 4.045, 17.009], [9.887, 2.29, 22.595], [7.447, 9.288, 22.644], [7.446, 5.783, 22.65], [6.896, 9.308, 17.243], [6.003, 9.287, 21.123], [5.424, 7.447, 17.047], [5.631, 5.752, 19.02], [2.196, 2.288, 22.656], [9.501, 7.498, 18.437], [9.426, 0.795, 18.345], [2.434, 7.762, 17.353], [2.197, 9.288, 22.655], [0.611, 9.243, 18.812], [3.341, 7.538, 22.232], [7.118, 0.537, 20.829], [4.588, 4.045, 20.645], [1.868, 0.538, 20.842], [8.615, 9.378, 18.528], [0.756, 2.287, 21.124], [5.64, 2.173, 18.895], [6.863, 5.864, 17.304], [3.051, 8.688, 14.754], [9.888, 9.284, 22.595], [8.592, 7.534, 22.222], [9.82, 4.159, 18.609], [7.445, 2.285, 22.644], [4.309, 0.527, 18.542], [4.171, 7.335, 18.54], [0.755, 9.287, 21.124], [1.593, 2.323, 16.813], [7.119, 4.037, 20.83], [10.465, 7.07, 16.838], [6.658, 1.374, 12.461], [3.173, 5.53, 18.132], [7.115, 7.535, 20.837], [3.341, 4.037, 22.231], [9.887, 5.785, 22.592], [8.591, 4.035, 22.22], [0.525, 5.832, 19.01], [0.423, 4.069, 16.961], [4.638, 5.788, 22.607], [7.664, 0.692, 17.215], [2.195, 5.788, 22.651], [4.36, 3.935, 18.559], [1.066, 6.383, 14.69], [7.802, 4.517, 16.055], [4.64, 9.29, 22.601], [6.001, 5.785, 21.128], [3.449, 5.011, 13.148], [8.388, 5.662, 18.638], [7.992, 4.144, 13.843], [2.742, 7.272, 13.272], [6.988, 9.414, 15.143], [7.931, 1.101, 13.601], [2.764, 3.373, 14.118], [2.477, 4.155, 15.702], [2.441, 0.025, 17.156], [7.395, 2.136, 14.919]]}, "structure_after_r2SCAN": {"cell_angstrom": [10.5, 10.5, 28.0], "elements": "Si Si O O Si O Si O Si Si O O O O O O Si O O Si O O Si O O O O O Si O O O O Si O O Si Si O O Si O Si Si O O Si Si O O O O O O Si O O O O O O O Si O O Si O Si Si O O Si O O O Hf Hf O Hf Hf O Hf Hf O O O O O O Hf O O O O O O O O O Hf Hf O O O Hf Hf O O O Hf O O O O Hf O Hf O O Hf Hf O Hf Hf Hf Hf O O O O O Hf O Hf O O O O O Hf O O O Hf O O Dy Dy O Al Al O O O", "tags": "1010111100011110001000011011000000011001111000111010100111000110000100011122122211121221221112212221211211121222212111221211212111222211212111221111111111", "positions_angstrom": [[0.087, 1.816, 12.589], [3.743, 7.962, 6.384], [8.535, 9.823, 12.888], [6.683, 7.696, 8.279], [9.925, 6.775, 14.223], [0.894, 10.254, 9.28], [7.492, 8.741, 13.65], [2.694, 5.609, 9.427], [7.82, 4.75, 7.437], [2.595, 2.684, 7.713], [5.491, 1.182, 6.55], [2.646, 2.28, 17.818], [3.962, 7.746, 11.51], [4.279, 0.179, 13.208], [5.865, 9.541, 10.481], [7.615, 5.301, 8.955], [2.109, 6.927, 8.693], [10.08, 1.79, 8.55], [6.346, 6.877, 10.676], [6.416, 6.373, 9.163], [4.412, 10.348, 8.512], [3.906, 3.559, 8.033], [4.159, 0.345, 6.976], [0.462, 0.185, 12.864], [6.207, 8.33, 12.79], [9.396, 4.462, 7.274], [4.107, 2.755, 12.892], [4.419, 1.203, 10.792], [6.806, 7.455, 6.667], [1.114, 6.364, 7.561], [6.284, 1.548, 9.047], [2.072, 2.208, 9.15], [2.573, 7.153, 5.532], [4.028, 4.717, 9.154], [5.128, 5.672, 8.501], [9.352, 5.437, 13.532], [0.07, 8.86, 9.487], [6.64, 1.864, 7.481], [7.368, 5.939, 6.412], [0.993, 2.983, 13.191], [1.549, 9.2, 17.486], [9.038, 1.952, 13.123], [10.061, 9.394, 12.446], [9.496, 8.738, 6.739], [3.752, 9.564, 6.084], [1.523, 3.654, 7.04], [4.878, 1.364, 12.336], [0.747, 1.364, 9.557], [4.46, 4.249, 10.661], [0.493, 5.216, 5.344], [8.012, 2.674, 17.975], [6.892, 3.44, 7.204], [9.94, 1.027, 16.2], [9.544, 8.254, 8.3], [1.056, 6.641, 5.969], [1.239, 7.753, 9.775], [9.808, 9.078, 10.886], [0.212, 1.826, 10.982], [3.296, 7.754, 7.948], [2.926, 1.389, 6.823], [8.011, 1.134, 7.084], [0.117, 8.018, 13.117], [4.531, 4.295, 12.3], [10.473, 7.84, 5.787], [5.292, 7.533, 6.051], [9.605, 1.288, 7.056], [10.063, 10.273, 6.674], [5.319, 0.384, 9.732], [0.107, 3.94, 6.336], [7.954, 8.522, 6.197], [10.096, 2.412, 5.947], [5.49, 8.168, 11.315], [2.757, 9.295, 18.578], [7.451, 7.568, 16.472], [1.391, 4.046, 20.212], [8.11, 0.545, 21.594], [6.566, 2.629, 16.576], [4.109, 7.551, 20.019], [2.864, 0.548, 21.604], [5.524, 2.297, 20.493], [5.982, 4.65, 12.83], [1.206, 5.737, 16.372], [3.192, 10.375, 14.753], [9.361, 4.05, 20.008], [-0.001, 2.281, 18.39], [9.36, 0.548, 20.012], [4.16, 2.301, 21.97], [5.258, 9.314, 18.387], [4.109, 0.551, 20.016], [0.277, 5.798, 20.494], [2.401, 1.758, 14.871], [8.425, 7.603, 14.171], [4.601, -0.006, 16.194], [9.358, 7.549, 20.009], [1.39, 7.55, 20.214], [5.151, 4.139, 16.408], [9.408, 2.3, 21.968], [6.968, 9.298, 22.018], [6.967, 5.793, 22.023], [6.441, 9.343, 16.694], [5.524, 9.298, 20.496], [4.977, 7.488, 16.412], [5.193, 5.812, 18.412], [1.717, 2.298, 22.029], [9.063, 7.499, 17.756], [8.914, 0.753, 17.854], [1.939, 7.769, 16.852], [1.718, 9.298, 22.028], [0.104, 9.177, 18.195], [2.862, 7.548, 21.606], [6.639, 0.547, 20.202], [4.11, 4.055, 20.018], [1.389, 0.548, 20.216], [8.137, 9.314, 17.992], [0.277, 2.297, 20.497], [5.151, 2.232, 18.257], [6.386, 5.912, 16.778], [2.638, 8.626, 14.305], [9.409, 9.294, 21.968], [8.113, 7.544, 21.595], [9.237, 4.196, 17.907], [6.966, 2.295, 22.017], [3.794, 0.554, 17.967], [3.769, 7.455, 17.966], [0.276, 9.297, 20.497], [1.06, 2.186, 16.446], [6.64, 4.048, 20.203], [9.947, 6.917, 15.977], [6.479, 1.372, 12.395], [2.715, 5.665, 17.879], [6.636, 7.546, 20.21], [2.862, 4.047, 21.605], [9.408, 5.795, 21.965], [8.113, 4.045, 21.593], [0.015, 5.877, 18.301], [0.033, 3.996, 16.38], [4.159, 5.798, 21.98], [7.076, 0.707, 16.972], [1.716, 5.798, 22.025], [3.782, 3.974, 17.826], [1.066, 6.183, 14.439], [7.58, 4.432, 15.972], [4.161, 9.3, 21.974], [5.522, 5.795, 20.501], [3.237, 4.973, 13.066], [7.936, 5.798, 18.152], [7.863, 3.976, 13.633], [2.336, 7.2, 12.871], [7.009, 9.906, 14.697], [7.608, 0.878, 13.67], [2.526, 3.409, 14.008], [2.47, 4.092, 15.762], [1.929, 0.043, 16.651], [7.035, 2.182, 14.75]]}, "notes_on_the_results": {"known_limit": "Where our DFT code holds a lanthanide's 4f shell in the core, it uses pslibrary's PAW files with an added f projector. That projector was set by agreement with VASP, so a repeat in VASP isn't wholly independent. "}, "run_times": ["melt and quench of 2 cells with the learned potential PET-MAD, 64 runs (154 atoms): 1,965 to 4,939 s each on 4 vCPUs (AMD EPYC, Intel Xeon).", "r²SCAN relaxation in our DFT code, 126 runs (154 atoms): 100 to 594 s each on 16 vCPUs (AMD EPYC, Intel Xeon).", "HSE06 single point in our DFT code, 4 runs (154 atoms): 413 to 609 s each on 16 vCPUs (AMD EPYC)."]}